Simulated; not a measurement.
{"formula": "Zn3Ga2", "space_group": "R-3m", "property": "optical response and colour of a metal", "method": {"name": "r²SCAN", "program": "dft", "known_error": "In our tests on 21 metals, its reflectance near 633 nm missed the measured one by 4 percentage points in the median, but by 19 to 28 in copper, TiN and AuAl₂, and in an earlier test by 38 in VN."}, "notes": ["The spectrum is that of independent particles, without local fields or spin–orbit coupling. The free electrons' damping isn't calculated, but taken as 0.1 eV. The transitions between bands are smeared by 0.1 eV, and their lifetimes, which would smooth peaks and dips, are left out.", "A reflectance is a flat surface's at normal incidence, and the colour is that of its mirror reflection in daylight. They and ε are means over polarisations. The film is free-standing and has that mean ε, and the sunlight is AM1.5G. The sphere is far smaller than the wavelength, and a value for a range is a mean over photon energy.", "The lowest plasmon is taken as the first energy at which ε₁ rises through zero with an ε₂ under 2, or under 5 if that zero is sharp. The strongest peak of energy loss can lie far higher. Over 8 eV ε₁ often grazes zero, so the plasmon can be many eV wide, and another zero could have counted. Its energy hasn't been tested against measurement."], "structure": {"cell": {"a": 2.766, "c": 35.326}, "sites": [["Zn", "3a", 0, 0, 0], ["Zn", "6c", 0, 0, 0.3957], ["Ga", "6c", 0, 0, 0.2033]], "relaxed_in": "r²SCAN", "starting_structure": "a calculated one from the Alexandria database"}, "values": {"unscreened_plasma_energy_of_free_electrons_eV": 10.28, "least_unscreened_plasma_energy_over_polarisations_eV": 9.49, "polarisation_of_plasmon_and_onset": "across c", "lowest_plasmon_eV": 13.06, "interband_onset_eV": null, "reflectance_percent": {"450 nm": 91, "550 nm": 91, "633 nm": 90, "650 nm": 90}, "permittivity_at_633_nm": {"ε1": -55, "ε2": 24}, "interband_ε2": {"0.5 eV": 196, "0.75 eV": 127, "1 eV": 79, "1.25 eV": 43, "1.5 eV": 33, "2 eV": 20, "3 eV": 5.8, "5 eV": 1.3}, "plasmonic_quality_−ε1/ε2_at_633_nm": 2.3, "colour_CIELAB": {"L*": 96, "a*": 0, "b*": 0, "C*": 0}, "sunlight_absorbed_by_an_opaque_piece_percent": 9, "daylight_through_a_10_nm_film_percent": 9, "width_of_hyperbolic_range_eV": 0.0, "absorption_of_a_small_sphere_in_water_um2_per_um3": {"400 to 700 nm": 2.8, "700 to 1350 nm": 0.77}, "mean_interband_ε2_from_800_to_2500_nm": 86}, "ground_state": {"method": "r²SCAN", "program": "dft", "energy_above_hull_meV_per_atom": 83, "magnetic_order": "none"}, "notes_on_the_results": {"notes": ["The free electrons' plasma energy is 10.28 eV (10.7 across c and 9.5 along c). The plasmon is given for light polarised across c, where the crystal conducts best. With the transitions between bands, the lowest plasmon lies at 13.06 eV, where that polarisation's ε₁ rises through zero and ε₂, with the free electrons' part, is 0.41.", "For light polarised across c, the ε₂ of the transitions between bands is already over 1 at 0.3 eV, the lowest energy that is looked at, so no onset is given. A clear window, in which it stays under 1 just above the plasmon, is looked for only where the plasmon lies under 5 eV.", "The absorption of a small sphere of it in water has no strong, clear peak between 0.5 and 5 eV, but rises to 35 μm² per μm³ by 5 eV. The sphere's plasmon needs ε₁ near −3.5 and a small ε₂."]}, "run_times": {"this_property": ["r²SCAN single point with independent-particle optics (5 atoms, 1,024 k-points, 58 bands, k·p interpolation between the k-points): 66 s on 4 vCPUs (AMD EPYC)."]}}